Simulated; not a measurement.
{"formula": "Ba2ZnS2F2", "space_group": "P-4m2", "property": "elastic stiffness", "method": {"name": "r²SCAN, from the stresses under strains of about 1% with the atoms relaxed, at 0 K", "program": "dft", "known_error": "In our tests of r²SCAN on semiconductors and insulators without moments, the bulk modulus was typically 6% from the measured one (167 crystals), and the shear modulus 4%, mostly too high (57)."}, "notes": ["The constants are the independent ones, in Voigt's notation, with x along a and y in the plane of a and b.", "The first three moduli are a polycrystal's, as Hill's means of Reuss's and Voigt's bounds, and they give the sound speeds and the Debye temperature. The hydrostatic bulk modulus is a single crystal's, in the limit of zero pressure. The minimum conductivity is Cahill's estimate of what vibrations alone would carry in the same solid fully disordered, at high temperature, and isn't the crystal's.", "An elastically stable crystal can still have unstable vibrations.", "The remaining notes are on the crystal's structure and ground state.", "The gap in r²SCAN is typically 20 to 30% too narrow, by our tests."], "values": {"bulk_modulus_GPa": 58.8, "shear_modulus_GPa": 30.7, "young_modulus_GPa": 78.4, "poisson_ratio": 0.28, "elastically_stable": true, "elastic_constants_GPa": {"C11": 109, "C12": 28.8, "C13": 44.9, "C33": 75.8, "C44": 37.8, "C66": 26.4}, "density_g_per_cm3": 4.84, "hydrostatic_bulk_modulus_GPa": 58.5, "bulk_modulus_bounds_GPa": [58.5, 59.1], "shear_modulus_bounds_GPa": [29.3, 32.1], "universal_anisotropy_index": 0.5, "bulk_over_shear_modulus": 1.91, "young_moduli_along_x_y_z_GPa": [82.7, 82.7, 46.6], "linear_compressibilities_along_x_y_z_per_TPa": [4.8, 4.8, 7.51], "longitudinal_sound_speed_km_per_s": 4.54, "transverse_sound_speed_km_per_s": 2.52, "mean_sound_speed_km_per_s": 2.8, "debye_temperature_K": 300, "minimum_lattice_thermal_conductivity_W_per_m_K": 0.69}, "structure": {"cell": {"a": 4.097, "c": 9.028}, "sites": [["Ba", "2g", 0, 0.5, 0.3204], ["Zn", "1a", 0, 0, 0], ["S", "2g", 0, 0.5, 0.8559], ["F", "1c", 0.5, 0.5, 0.5], ["F", "1d", 0, 0, 0.5]], "relaxed_in": "r²SCAN", "starting_structure": "a calculated one from the Open Quantum Materials Database"}, "ground_state": {"method": "r²SCAN", "program": "dft", "energy_above_hull_meV_per_atom": 52, "magnetic_order": "none"}, "run_times": {"this_property": ["r²SCAN relaxation in a fixed cell for the elastic constants, 5 runs (7 atoms, 128 k-points): from 11 s (1 step) to 34 s (4 steps) on 4 vCPUs (Intel Xeon), summing to 2.0 min."]}}